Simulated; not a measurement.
{"formula": "Ag2SnTeS2", "space_group": "Cmc2_1", "property": "phonon spectrum", "method": {"name": "harmonic phonons by finite displacements in r²SCAN+rVV10", "program": "The DFT code for the forces and phonopy 4.13 for the interpolation, with our own scripts for the force constants and sums", "known_error": "In our tests of r²SCAN on insulators without moments, the highest optical frequency at Γ, without any longitudinal shift, was typically 1.3% from the measured one (91 crystals) and the entropy at 298 K 1.2% (62), with nine in ten within about 6 and 4%, but one soft polar mode was 30% too low."}, "notes": ["The force constants are from frozen waves at 6 distinct wavevectors, on a superlattice that is at least 14 Å across.", "The LO–TO splitting is from Born charges and ε∞ found by perturbation theory with r²SCAN.", "The optical frequencies at Γ are without the shift of the longitudinal modes.", "The sums over the modes are given whether or not the crystal survives to each temperature, and leave out anharmonicity and thermal expansion.", "An instability between the calculated wavevectors could be missed, as could a weak one to a uniform strain.", "The Debye temperature is that of a Debye spectrum with the same mean frequency, and can lie far from the usual one, which rests on the sound waves.", "The dispersion's lines are in the reciprocal axes of the conventional cell, and run from Γ up to the wave that doubles the primitive cell. A point with * is interpolated, which is least sure for the lowest branches, and can make a real mode imaginary. At ζ = 0 the longitudinal modes have their shift for that direction.", "Wavevectors q are in the reciprocal axes of the conventional cell.", "The values leave out spin–orbit coupling.", "The remaining notes are on the crystal's structure and ground state.", "r²SCAN+rVV10 puts Cu's and Ag's filled d levels too high, so such a compound's gap is typically 0.6 to 1.1 eV too narrow, and can close."], "caution": "Some of these results are doubtful; see the notes after them.", "structure": {"cell": {"a": 12.358, "b": 7.323, "c": 7.091}, "sites": [["Ag", "8b", 0.1831, 0.1474, 0], ["Sn", "4a", 0, 0.3117, 0.4404], ["Te", "4a", 0, 0.3203, 0.8373], ["S", "8b", 0.1658, 0.1672, 0.3528]], "relaxed_in": "r²SCAN+rVV10", "starting_structure": "a calculated one from the Alexandria database"}, "values": {"has_imaginary_modes": null, "highest_frequency_cm-1": 372, "optical_frequencies_at_gamma_cm-1": [19, 23, 26, 32, 40, 50, 50, 54, 59, 59, 86, 87, 99, 105, 106, 112, 120, 151, 162, 167, 178, 209, 212, 216, 216, 233, 239, 241, 247, 332, 341, 353, 355], "highest_longitudinal_frequency_at_gamma_cm-1": 372, "frequencies_at_zone_boundary_cm-1": {"q = (0, 0, 1/2)": [7, 7, 22, 22, 24, 24, 43, 43, 49, 49, 55, 55, 78, 78, 93, 93, 105, 105, 116, 116, 162, 162, 175, 175, 215, 215, 217, 217, 236, 236, 242, 242, 337, 337, 354, 354], "q = (1/2, 1/2, 1/2)": [17, 17, 26, 26, 35, 35, 44, 44, 50, 50, 52, 52, 86, 86, 95, 95, 106, 106, 114, 114, 159, 159, 173, 173, 213, 213, 225, 225, 233, 233, 242, 242, 338, 338, 358, 358], "q = (1/2, 1/2, 0)": [20, 20, 28, 31, 32, 35, 38, 42, 47, 48, 57, 58, 72, 74, 93, 100, 102, 107, 110, 119, 151, 162, 168, 178, 206, 216, 221, 226, 228, 233, 245, 246, 337, 340, 356, 363], "q = (1, 0, 0)": [20, 20, 24, 32, 32, 32, 36, 36, 37, 56, 57, 61, 79, 84, 85, 96, 101, 104, 109, 116, 153, 161, 168, 180, 205, 217, 220, 226, 228, 239, 243, 244, 329, 341, 356, 370], "q = (1, 0, 1/2)": [22, 22, 26, 26, 33, 33, 43, 43, 46, 46, 51, 51, 88, 88, 96, 96, 105, 105, 108, 108, 161, 161, 175, 175, 216, 216, 224, 224, 230, 230, 244, 244, 335, 335, 361, 361]}, "dispersion_cm-1": {"(ζ, 0, 0)": {"ζ = 0": [0, 0, 0, 19, 23, 26, 32, 41, 50, 50, 54, 59, 59, 86, 87, 102, 105, 106, 112, 120, 151, 162, 167, 178, 209, 216, 216, 218, 233, 239, 241, 247, 332, 341, 353, 372], "ζ = 1/2*": [16, 24, 26, 26, 32, 33, 33, 39, 43, 52, 56, 57, 60, 86, 88, 100, 102, 106, 114, 114, 152, 162, 167, 179, 204, 216, 219, 221, 233, 240, 241, 246, 332, 343, 353, 370], "ζ = 1": [20, 20, 24, 32, 32, 32, 36, 36, 37, 56, 57, 61, 79, 84, 85, 96, 101, 104, 109, 116, 153, 161, 168, 180, 205, 217, 220, 226, 228, 239, 243, 244, 329, 341, 356, 370]}, "(0, ζ, 0)": {"ζ = 0": [0, 0, 0, 19, 23, 26, 32, 40, 50, 50, 54, 59, 59, 87, 87, 99, 105, 106, 112, 120, 151, 164, 167, 181, 212, 216, 216, 222, 233, 239, 241, 247, 340, 341, 353, 355], "ζ = 1/2*": [18, 19, 27, 29, 30, 34, 41, 41, 45, 52, 53, 59, 64, 83, 94, 102, 102, 105, 108, 122, 150, 161, 168, 178, 207, 218, 223, 226, 226, 231, 244, 247, 337, 340, 355, 363], "ζ = 1": [20, 20, 24, 32, 32, 32, 36, 36, 37, 56, 57, 61, 79, 84, 85, 96, 101, 104, 109, 116, 153, 161, 168, 180, 205, 217, 220, 226, 228, 239, 243, 244, 329, 341, 356, 370]}, "(0, 0, ζ)": {"ζ = 0": [0, 0, 0, 19, 23, 26, 32, 40, 50, 50, 54, 59, 59, 86, 87, 99, 105, 106, 112, 120, 152, 162, 178, 179, 209, 212, 216, 224, 239, 240, 241, 247, 332, 344, 353, 355], "ζ = 1/4*": [12, 14, 17, 23, 24, 26, 40, 42, 49, 50, 53, 55, 58, 87, 89, 100, 101, 107, 113, 119, 156, 164, 177, 177, 211, 213, 216, 222, 238, 239, 240, 245, 334, 342, 353, 355], "ζ = 1/2": [7, 7, 22, 22, 24, 24, 43, 43, 49, 49, 55, 55, 78, 78, 93, 93, 105, 105, 116, 116, 162, 162, 175, 175, 215, 215, 217, 217, 236, 236, 242, 242, 337, 337, 354, 354]}}, "density_of_states": {"bin_width_cm-1": 20, "percent_of_modes": [4, 14, 15, 2, 8, 11, 0, 3, 8, 0, 6, 10, 5, 0, 0, 0, 5, 5, 2]}, "mean_frequency_cm-1": 142, "mean_frequency_by_element_cm-1": {"Ag": 68, "Sn": 132, "Te": 104, "S": 240}, "debye_temperature_of_the_mean_frequency_K": 272, "widest_gap_cm-1": 82, "branch_groups": [{"branches": 20, "range_cm-1": [0, 122], "kinetic_energy_percent": {"Ag": 56, "Te": 20, "Sn": 17}}, {"branches": 4, "range_cm-1": [150, 181], "kinetic_energy_percent": {"Te": 48, "Sn": 47}}, {"branches": 8, "range_cm-1": [204, 247], "kinetic_energy_percent": {"S": 89}}, {"branches": 2, "range_cm-1": [329, 344], "kinetic_energy_percent": {"S": 89, "Sn": 11}}, {"branches": 2, "range_cm-1": [353, 372], "kinetic_energy_percent": {"S": 77, "Sn": 23}}], "zero_point_energy_meV_per_atom": 26.4, "vibrational_free_energy_meV_per_atom": {"50 K": 24, "100 K": 16, "200 K": -13, "298 K": -53, "600 K": -219, "1000 K": -498}, "vibrational_entropy_J_per_K_mol_atoms": {"50 K": 10.5, "100 K": 20.5, "200 K": 34.4, "298 K": 43.6, "600 K": 60.5, "1000 K": 73.1}, "isochoric_heat_capacity_J_per_K_mol_atoms": {"50 K": 11.4, "100 K": 17.5, "200 K": 22.2, "298 K": 23.6, "600 K": 24.6, "1000 K": 24.8}, "isochoric_specific_heat_at_298_K_J_per_g_K": 0.269, "mean_on_site_force_constant_N_per_m": {"Ag": 47, "Sn": 184, "Te": 102, "S": 123}, "rms_displacement_along_one_axis_at_298_K_Å": null, "rms_displacement_along_one_axis_at_0_K_Å": null, "rms_displacement_by_axis_at_298_K_Å": null}, "ground_state": {"method": "r²SCAN+rVV10", "program": "dft", "energy_above_hull_meV_per_atom": 79, "magnetic_order": "none"}, "notes_on_the_results": {"notes": ["The mode of 7 cm⁻¹ at q = (0, 0, 1/2) is within the calculation's noise of zero, and so might be imaginary.", "The zone's boundary is listed only where a wave doubles the cell. The softest mode there has 74% of its kinetic energy on Ag and 17% on Te. Ag moves furthest.", "A mode at Γ or on the zone's boundary is too soft, beside the calculation's noise, to be sure of its frequency or that it's real, so the displacements are unsettled and may be far off, and the sums at 50 to 200 K are less sure than the rest."]}, "run_times": {"this_property": ["r²SCAN+rVV10 single point, 90 runs: from 19 s (12 atoms, 6×6×6 k-mesh) to 98 s (24 atoms, 108 k-points) on 16 vCPUs, summing to 77 min.", "r²SCAN DFPT permittivity and Born charges with their ground state (12 atoms, 120 k-points, further k-points of its own for the field's response): 92 s on 16 vCPUs (AMD EPYC).", "phonopy, phonon spectrum and thermal properties from given force constants (12 atoms): 3 s on 4 vCPUs (AMD EPYC).", "phonopy, phonon density of states from given force constants (12 atoms): 2 s on 4 vCPUs (AMD EPYC).", "phonopy, phonon dispersion from given force constants (12 atoms): 2 s on 4 vCPUs (AMD EPYC).", "Together these used 21 vCPU-hours."]}}